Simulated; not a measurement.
{"formula": "Ca2CrMoO6", "space_group": "P2_1/c", "property": "effective masses", "method": {"name": "r²SCAN+U without spin–orbit coupling or phonons, as the bare bands' conductivity masses, averaged over each edge's carriers at 300 K", "program": "The DFT code and BoltzTraP2 26.3.1"}, "notes": ["A carrier's mass is the harmonic mean over directions.", "The distance to the next band is the least at one k-point, among the states within 0.1 eV of the edge.", "The moments are held in their order, which a real crystal may have lost at 300 K. Another order, even of nearly the same energy, can halve or double a heavy mass.", "Values are capped at 50 mₑ. A heavier mass is only rough, and the interpolation's noise can make it far too light.", "These masses can depend strongly on the U, and with the same U two codes differed by a quarter in one of our tests. Real carriers in such a crystal may hop as small polarons, which are left out.", "Coordinates of k are in the reciprocal axes of the conventional cell.", "The remaining notes are on the crystal's structure and ground state.", "The gap in r²SCAN+U may be too narrow, but a U on Mo or W can also open a gap in a crystal that is really a metal.", "r²SCAN+U can choose the wrong magnetic order, or give one to a crystal that really has none."], "caution": "Some of these results are doubtful; see the notes after them.", "structure": {"cell": {"a": 5.396, "b": 5.543, "c": 9.267, "beta": 125.45}, "sites": [["Ca", "4e", 0.2342, 0.0482, 0.7493], ["Cr", "2a", 0, 0, 0], ["Mo", "2d", 0.5, 0, 0.5], ["O", "4e", 0.16, 0.2082, 0.4565], ["O", "4e", 0.2485, 0.7067, 0.4556], ["O", "4e", 0.3369, 0.0205, 0.2547]], "relaxed_in": "r²SCAN+U (U = 1 eV on Cr and 2.7 eV on Mo)", "starting_structure": "a calculated one from the Alexandria database"}, "values": {"electron_mass_mₑ": 1.5, "electron_masses_by_direction_mₑ": {"at 4° from the normal to the ab plane": 0.78, "along b": 2.9, "at 4° from a": 3.0}, "electron_density_of_states_mass_mₑ": 2.2, "effective_density_of_conduction_states_at_300_K_per_cm3": 8.4e+19, "conduction_bottom_at": "Γ", "distance_to_the_next_conduction_band_of_its_spin_eV": 0.19, "hole_mass_mₑ": 3.9, "hole_masses_by_direction_mₑ": {"along b": 1.8, "along a": 4.8, "normal to the ab plane": "over 50"}, "hole_density_of_states_mass_mₑ": 7.2, "effective_density_of_valence_states_at_300_K_per_cm3": 4.8e+20, "valence_top_at": "zone-boundary point k = (0.5, 0.5, 0)", "distance_to_the_next_valence_band_of_its_spin_eV": 0.69}, "ground_state": {"method": "r²SCAN+U", "program": "dft", "energy_above_hull_meV_per_atom": 4, "magnetic_order": "antiferromagnetic"}, "notes_on_the_results": {"notes": ["Holes, whose edge lies at the zone-boundary point k = (0.5, 0.5, 0): 1.80 mₑ along b, 4.75 along a and 100 normal to the ab plane, with a harmonic mean of 3.87. Their density-of-states mass, with all bands and valleys, is 7.20 mₑ. At the edge's own wavevector, the next band of its spin lies 0.73 eV lower. Among the states within 0.1 eV of the edge, that vertical distance falls to about 0.69 eV.", "The remaining notes are on the crystal's structure and ground state.", "Against the structure on which the magnetic orders were first compared, the change to the lowest one's structure strains the crystal by up to 2.0% and shifts atoms by up to 0.07 Å.", "The search for the ground state also went on from the structure and moments of another calculation of this crystal, which had ended lower than its usual starts, and whose times aren't counted here. That calculation began from its own structure, in space group P2_1/c, which may have been a measured one."], "on_the_method": {"known_error": "We have no test on magnets or on bands as narrow as its holes', whose masses depend strongly on the functional and the U, and whose real carriers often hop as small polarons."}}, "run_times": {"this_property": ["r²SCAN+U single point with band energies, 5 runs (20 atoms, 200 k-points, spin-polarised): from 51 s (bands at 122 k-points) to 1.9 min (bands at 303 k-points) on 16 vCPUs (Intel Xeon), summing to 5.6 min.", "BoltzTraP2, band interpolation and Boltzmann transport (20 atoms, 6 bands, 649 irreducible k-points): 15 s on 4 vCPUs (AMD EPYC).", "Together these used 91 vCPU-minutes."]}}